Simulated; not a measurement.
{"material": "amorphous Al₅₈Zr₄₂ oxynitride with 47% N", "nominal_atomic_percent": {"Al": 24.32, "N": 27.29, "O": 30.77, "Zr": 17.61}, "how_its_cells_were_made": "The learned potential PET-MAD-S 1.6 cooled 6 melts of about 99 atoms (starting temperature 3600 to 4100 K) at 79 to 91 K/ps, with its pressure corrected to DFT's, to 45% of their starting temperature, and then to 300 K in a few ps. VASP, in r²SCAN+rVV10 without spin, then relaxed each glass's atoms and volume at 0 K. Springs kept the hot anions from pairing. So fast a quench leaves more disorder than a real glass has, and the composition may really crystallise or unmix.", "cells": 6, "density": {"method": "The volume that VASP's r²SCAN+rVV10 gave after the learned potential's quench.", "known_error": "It was 4% from the measured density (root mean square) in 45 oxide glasses and dense films.", "g_per_cm3": 4.34}, "thermal_conductivity": {"method": "Calculated by the harmonic theory of Allen and Feldman, in r²SCAN+rVV10 without spin, by our plane-wave PAW DFT code. That relaxed each cell's atoms again at its volume, to 0.003 eV/Å, and found its force constants by perturbation theory, at 500 eV and Γ. They were interpolated to 4×4×4 wavevectors, with the long-ranged forces of the Born charges. A mode's diffusivity sums its couplings to the others by the heat flux, and we gave that sum's delta function a Gaussian's standard deviation of 1.4 meV, which is four spacings of the lower half of the modes. The modes have Bose–Einstein statistics, and the structure is frozen at every temperature. Anharmonicity, the long free paths of sound waves, any electrons' heat and a film's interfaces are left out.", "known_error": "It usually reads low, and it failed its check on films. For about 55 bulk oxide glasses at room temperature, it gave a median 0.8 of the measured value, and 0.65 to 1.1 for eight in ten. About a quarter of those were measured as diffusivities, which we multiplied by our own heat capacities. For 19 oxide and nitride films the median was 0.8 too, but that range was 0.5 to 1.6, and it predicted the changes between one laboratory's films no better than assuming none. In–Zn and In–Ga–Zn oxides read 0.45 to 0.75, and no oxide of Hf or Zr could be checked. Other temperatures are nearly unchecked, and the cold values can be much lower still, as Si₃N₄'s was at 100 K.", "numerical_tests": "In tests on three to fourteen oxide cells each, other k-points, a higher cutoff or HSE06 moved the value at 300 K by under 2%. Twice the atoms moved Al₂O₃'s by 2%, and SiO₂'s by −1 ± 8%. VASP's force constants, with our own sum, agreed within 3% in two cells.", "at_300_k_w_per_m_k": 1.04, "its_standard_error_over_the_cells": 0.01, "by_cell_at_300_k_w_per_m_k": {"1": 1.05, "2": 0.996, "3": 1.04, "4": 1.07, "5": 1.05, "6": 1.03}, "thermal_diffusivity_at_300_k_mm2_per_s": 0.436, "by_temperature_w_per_m_k": {"100 K": 0.442, "150 K": 0.66, "200 K": 0.826, "250 K": 0.948, "300 K": 1.04, "400 K": 1.15, "500 K": 1.22, "600 K": 1.26}}, "minimum_thermal_conductivity": {"method": "Cahill and Pohl's formula, for comparison, with the speeds of sound from Voigt's averages of VASP's r²SCAN+rVV10 elastic constants. For those a learned potential proposed how the ions follow a strain.", "known_error": "For about 75 oxides and nitrides, the value at 300 K was a median 1.0 times the measured one, and 0.7 to 1.6 for eight in ten. Such cells' Young's moduli average about a fifth under the measured ones, so the speeds are probably a tenth low.", "longitudinal_and_transverse_speeds_km_per_s": [7.19, 3.83], "at_300_k_w_per_m_k": 1.3, "at_high_temperature_w_per_m_k": 1.6}, "thermodynamics": {"method": "Our harmonic sums over the same r²SCAN+rVV10 modes of our DFT code, at constant volume.", "known_error": "They weren't checked against measurements. They leave out anharmonicity, expansion, the glass transition and the configurational entropy.", "heat_capacity_j_per_g_k": {"100 K": 0.179, "150 K": 0.3, "200 K": 0.403, "250 K": 0.485, "300 K": 0.548, "400 K": 0.632, "500 K": 0.682, "600 K": 0.712}, "vibrational_entropy_at_300_k_j_per_k_and_mole_of_atoms": 15.4, "zero_point_energy_mev_per_atom": 81.6}, "vibrations": {"method": "Our sums over the same harmonic r²SCAN+rVV10 modes and Allen–Feldman diffusivities of our DFT code, with the cells pooled. A participation ratio is 1 where all atoms share a mode's energy equally.", "known_error": "They weren't checked against measurements. In four cells of various glasses, VASP's wavenumbers agreed within about 5 cm⁻¹ (root mean square). So small a cell describes the lowest band poorly, and overstates a localised mode's participation ratio.", "columns": ["per cent of the modes", "their mean diffusivity in mm²/s", "per cent of the conductivity at 300 K", "their mean participation ratio at Γ", "per cent of the infrared intensity at Γ, by the Born charges of every cell"], "by_wavenumber_per_cm": {"0 to 100": [3.8, 1.01, 12.7, 0.2, 0.6], "100 to 200": [13.8, 0.532, 23.4, 0.29, 3.7], "200 to 300": [15.5, 0.463, 21.2, 0.43, 8.4], "300 to 400": [14.5, 0.409, 15.7, 0.44, 13.4], "400 to 500": [13.3, 0.355, 10.8, 0.4, 18.5], "500 to 600": [12.3, 0.313, 7.4, 0.35, 21.7], "600 to 700": [10.3, 0.279, 4.5, 0.3, 16.5], "700 to 800": [8.9, 0.248, 2.8, 0.23, 10.2], "800 to 900": [6.0, 0.218, 1.3, 0.15, 5.3], "900 to 1000": [1.5, 0.095, 0.1, 0.05, 1.7], "1000 to 1100": [0.1, 0.029, 0.0, 0.02, 0.1]}}, "dielectric_response": {"method": "Perturbation theory in r²SCAN+rVV10 by our DFT code, on a shifted 2×2×2 mesh, with the ions' part from the harmonic modes at Γ. One soft mode can dominate that part in a cell, so these are medians over every cell.", "known_error": "These weren't themselves checked against measurements. In 356 oxide cells both constants were a median 2% above those of a method in VASP, whose static constant erred by about 25% against measured oxides. That one was 1.6 to 1.8 times too high for five of nine films with much La or Zr, and only 0.4 to 0.6 of the four highest measured constants, those of Nb₂O₅, SrTa₂O₆, LaLuO₃ and a bismuth borate.", "electronic_dielectric_constant": 4.83, "static_dielectric_constant": 17.6, "mean_born_charges_e": {"Al": 2.81, "N": -2.86, "O": -2.39, "Zr": 4.71}}, "run_times": ["r²SCAN+rVV10 relaxation, perturbation theory with a field and Allen–Feldman sums in our DFT code, 6 runs (98 to 100 atoms): 382 to 522 s each on 16 vCPUs (AMD EPYC)."]}